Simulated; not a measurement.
{"formula": "In4AsP3", "space_group": "Amm2", "property": "Seebeck coefficient against doping and temperature", "of": {"carriers": "holes"}, "method": {"name": "Boltzmann equation at a constant relaxation time, on HSE06's bands with spin–orbit coupling, as our own script fitted them to its levels and r²SCAN's", "program": "The DFT code and BoltzTraP2 26.3.1", "known_error": "In our tests on 16 doped crystals with gaps under 1 eV in r²SCAN, it missed 66 measured coefficients by 20 μV/K in the median, and nine in ten by under 70."}, "notes": ["BoltzTraP2 interpolated the bands from 268 k-points that symmetry leaves distinct, and misses further points near the edges by about 2 meV.", "Each mass is that of one parabolic band with as many holes and the same conductivity or Seebeck coefficient.", "The values without an axis are for grains of all orientations side by side.", "While one sign of carrier conducts, the coefficient depends on how the relaxation time changes with energy, and not on its length. The second set of values has scattering in proportion to the density of states, which in doped crystals missed measurements by more, nearly always falling short, and sometimes had the wrong sign.", "Doping only moves the Fermi level in the static crystal's bands, which is crude at 10²¹ per cm³. Phonon drag and polarons are left out, and whether the crystal can be so doped or so heated isn't calculated."], "caution": "Some of these results are doubtful; see the notes after them.", "structure": {"cell": {"a": 4.195, "b": 8.392, "c": 11.87}, "sites": [["In", "2a", 0, 0, 0], ["In", "2a", 0, 0, 0.4955], ["In", "4e", 0.5, 0.2456, 0.2438], ["As", "2b", 0.5, 0, 0.8704], ["P", "2b", 0.5, 0, 0.371], ["P", "4d", 0, 0.2493, 0.6208]], "relaxed_in": "r²SCAN+rVV10", "starting_structure": "a calculated one from the Materials Project"}, "values": {"net_doping_per_cm3": [1e+18, 1e+19, 1e+20, 1e+21], "seebeck_coefficient_microvolt_per_K": {"300 K": [451, 264, 119, 42], "600 K": [580, 384, 206, 79], "900 K": [648, 454, 265, 109]}, "seebeck_coefficient_with_scattering_by_density_of_states_microvolt_per_K": {"300 K": [342, 168, 61, 20], "600 K": [478, 285, 126, 40], "900 K": [435, 358, 180, 61]}, "seebeck_coefficient_by_axis_microvolt_per_K": {"a": {"300 K": [430, 247, 113, 40], "600 K": [567, 372, 198, 76], "900 K": [639, 445, 258, 106]}, "b": {"300 K": [481, 288, 127, 45], "600 K": [596, 399, 215, 83], "900 K": [658, 465, 274, 114]}, "c": {"300 K": [459, 270, 120, 42], "600 K": [583, 387, 208, 78], "900 K": [649, 455, 266, 108]}}, "conductivity_over_relaxation_time_1e18_per_ohm_m_s": {"300 K": [0.059, 0.58, 5.2, 49], "600 K": [0.053, 0.53, 5.1, 48], "900 K": [0.051, 0.5, 5.0, 46]}, "conductivity_over_relaxation_time_by_axis_1e18_per_ohm_m_s": {"a": {"300 K": [0.083, 0.77, 6.3, 52], "600 K": [0.065, 0.64, 6.0, 51], "900 K": [0.059, 0.58, 5.6, 50]}, "b": {"300 K": [0.041, 0.42, 4.4, 45], "600 K": [0.043, 0.43, 4.4, 44], "900 K": [0.044, 0.44, 4.4, 43]}, "c": {"300 K": [0.055, 0.54, 5.1, 48], "600 K": [0.051, 0.51, 5.0, 47], "900 K": [0.05, 0.49, 4.9, 45]}}, "undoped_seebeck_coefficient_microvolt_per_K": {"600 K": -638, "900 K": -403}, "undoped_seebeck_coefficient_with_scattering_by_density_of_states_microvolt_per_K": {"600 K": -876, "900 K": -575}, "undoped_seebeck_coefficient_by_axis_microvolt_per_K": {"a": {"600 K": -583, "900 K": -373}, "b": {"600 K": -688, "900 K": -429}, "c": {"600 K": -647, "900 K": -408}}, "undoped_conductivity_over_relaxation_time_1e18_per_ohm_m_s": {"600 K": 0.00011, "900 K": 0.0067}, "undoped_conductivity_over_relaxation_time_by_axis_1e18_per_ohm_m_s": {"a": {"600 K": 0.00012, "900 K": 0.0068}, "b": {"600 K": 0.00011, "900 K": 0.0065}, "c": {"600 K": 0.00011, "900 K": 0.0066}}, "undoped_carriers_of_each_sign_per_cm3": {"600 K": 300000000000000.0, "900 K": 2e+16}, "fermi_level_below_the_valence_band_top_eV": {"300 K": [-0.06, 0.0, 0.1, 0.33], "600 K": [-0.19, -0.07, 0.07, 0.32], "900 K": [-0.36, -0.18, 0.02, 0.31]}, "conductivity_mass_in_electron_masses": {"300 K": [0.47, 0.49, 0.54, 0.58], "600 K": [0.53, 0.53, 0.55, 0.59], "900 K": [0.56, 0.56, 0.57, 0.61]}, "seebeck_mass_in_electron_masses": {"300 K": [0.72, 0.76, 0.96, 1.4], "600 K": [0.98, 0.99, 1.1, 1.4], "900 K": [1.1, 1.1, 1.2, 1.3]}, "highest_power_factor_over_relaxation_time_1e10_W_per_m_K2_s": {"300 K": 9.0, "600 K": 31, "900 K": 56}, "doping_at_that_power_factor_per_cm3": {"300 K": 6e+20, "600 K": 6e+20, "900 K": 7e+20}, "seebeck_coefficient_at_that_power_factor_microvolt_per_K": {"300 K": 55, "600 K": 100, "900 K": 127}, "with_a_coefficient_of_at_least_100_microvolt_per_K": {"highest_power_factor_over_relaxation_time_1e10_W_per_m_K2_s": {"300 K": 8.0}, "doping_at_that_power_factor_per_cm3": {"300 K": 2e+20}, "seebeck_coefficient_at_that_power_factor_microvolt_per_K": {"300 K": 101}}, "gap_of_these_bands_eV": 1.06}, "ground_state": {"method": "r²SCAN+rVV10", "program": "dft", "energy_above_hull_meV_per_atom": 4, "magnetic_order": "none"}, "notes_on_the_results": {"notes": ["The bands are r²SCAN's, corrected by a fit to HSE06's own levels at 42 k-points. Near the edges the fit misses a point that is left out of it by about 3 meV, on average.", "The bands have a gap of 1.06 eV, against a gap of 0.75 eV in r²SCAN with spin–orbit coupling.", "Within 0.3 eV of their top, the valence bands have maxima at Γ (one valley), at Γ (one valley, 0.03 eV lower) and at Γ (one valley, 0.23 eV lower).", "The undoped values hang on the gap, and the coefficient above all on the assumption that electrons and holes have the same relaxation time. At 600 and 900 K they hold only for a perfect crystal, since a real one's defects can outnumber so few carriers. At 600 K the coefficient can be tens of μV/K off, since the sums count no state over 18 kT from the Fermi level. At 300 K the gap is too wide for the sums to give them.", "The highest power factor is sought among the dopings of 10¹⁷ to 10²¹ per cm³ that give the coefficient the carriers' own sign, and leave the Fermi level within 0.5 eV of the gap. At 300 K its coefficient is under 100 μV/K in size, so the carriers' own conduction of heat would leave a poor thermoelectric.", "The remaining notes are on the crystal's structure and ground state.", "At its size, the gap in r²SCAN+rVV10 is typically 20 to 40% too narrow, by our tests, and can be under half the real one."]}, "run_times": {"this_property": ["r²SCAN single point, 2 runs (8 atoms): 9 s (54 k-points) and 14 s (225 k-points) on 4 vCPUs (AMD EPYC).", "r²SCAN single point with band energies (8 atoms, 120 k-points, bands at 124 k-points): 11 s on 16 vCPUs (AMD EPYC).", "r²SCAN single point with band energies (8 atoms, 120 k-points, bands at 4 k-points): 10 s on 4 vCPUs (AMD EPYC).", "r²SCAN+SOC single point with band energies, 6 runs (8 atoms, 96 k-points): from 10 s (bands at 21 k-points) to 38 s (bands at 123 k-points) on 16 vCPUs (AMD EPYC), summing to 1.9 min.", "Gaussian-process model of a hybrid's correction to the bands, 3 runs: 2 to 3 s each on 4 vCPUs (AMD EPYC), summing to 8 s.", "HSE06+SOC single point with band energies, 2 runs (8 atoms, 45 k-points, light settings): 2.6 min (bands at 12 k-points) and 3.5 min (bands at 18 k-points) on 16 vCPUs (AMD EPYC).", "BoltzTraP2, band interpolation and Boltzmann transport (8 atoms, 18 bands, 268 irreducible k-points): 32 s on 4 vCPUs (AMD EPYC).", "BoltzTraP2, band interpolation and search for valleys (8 atoms, 18 bands, 268 irreducible k-points): 21 s on 4 vCPUs (AMD EPYC).", "Together these used 2.3 vCPU-hours."]}}